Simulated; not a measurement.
{"formula": "VCoCuGa", "space_group": "F-43m", "property": "Bader charges", "method": {"name": "r²SCAN, with Bader's analysis of the density", "program": "our DFT code", "known_error": "In our tests on over 100 crystals, our DFT code's and VASP's mean charges of an element differed by 0.01 e in the median, and by about 0.3 e at most, in perchlorates, where our DFT code's match a calculation with all the electrons."}, "notes": ["A Bader charge is not an oxidation state: in a salt it's usually smaller, and in an alloy it also counts how the atoms share the space.", "Our own script averages the atoms' charges, and gives any maximum of the density on a bond between two like atoms of a non-metal or metalloid to those atoms.", "The remaining notes are on the crystal's structure and ground state.", "r²SCAN puts the magnetic metals Cr, Fe and Co too low in energy beside many of their compounds, so one that has been made can seem unstable, most of all where that element is among its competing phases.", "r²SCAN can choose the wrong magnetic order, or give one to a crystal that really has none."], "caution": "The crystal's structure or ground state is in some doubt; see the notes after the results.", "structure": {"cell": {"a": 5.779}, "sites": [["V", "4a", 0, 0, 0], ["Co", "4c", 0.25, 0.25, 0.25], ["Cu", "4d", 0.75, 0.75, 0.75], ["Ga", "4b", 0.5, 0.5, 0.5]], "relaxed_in": "r²SCAN", "starting_structure": "a calculated one from the Alexandria database"}, "values": {"mean_charges_e": {"V": 1.02, "Co": -0.66, "Cu": -0.38, "Ga": 0.02}, "mean_basin_volumes_Å3": {"V": 10.0, "Co": 13.3, "Cu": 12.1, "Ga": 12.8}}, "ground_state": {"method": "r²SCAN", "program": "our DFT code", "energy_above_hull_meV_per_atom": 125, "magnetic_order": "antiferromagnetic"}, "notes_on_the_results": {"notes": ["The remaining notes are on the crystal's structure and ground state.", "In its magnetic order, a distortion strains the crystal by up to 0.2% and shifts atoms by up to 0.01 Å, which is averaged out in the structure that is given.", "Calculated moments can open a gap as narrow as this crystal's in one that is really a metal, as r²SCAN's do in TaSe₂, though a real gap may also be wider."]}, "run_times": {"this_property": ["Our DFT code, r²SCAN single point with Bader charges (8 atoms, 2,048 k-points, spin-polarised): 1.9 min on 16 vCPUs (Intel Xeon)."]}}